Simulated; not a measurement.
{"formula": "Ca2Mn2Si2C", "space_group": "I4/mmm", "property": "Bader charges", "method": {"name": "r²SCAN+rVV10, with Bader's analysis of the density", "program": "our DFT code", "known_error": "In our tests on over 100 crystals, our DFT code's and VASP's mean charges of an element differed by 0.01 e in the median, and by about 0.3 e at most, in perchlorates, where our DFT code's match a calculation with all the electrons."}, "notes": ["A Bader charge is not an oxidation state: in a salt it's usually smaller, and in an alloy it also counts how the atoms share the space.", "Our own script averages the atoms' charges, and gives any maximum of the density on a bond between two like atoms of a non-metal or metalloid to those atoms.", "Electrons between the atoms, as in an electride, count as an atom's unless the density has a maximum there.", "The remaining notes are on the crystal's structure and ground state.", "r²SCAN+rVV10 can give a metal moments that are too large, or that the real one lacks, and can choose the wrong order."], "caution": "The crystal's structure or ground state is in some doubt; see the notes after the results.", "structure": {"cell": {"a": 4.037, "c": 14.911}, "sites": [["Ca", "4e", 0, 0, 0.1691], ["Mn", "4c", 0, 0.5, 0], ["Si", "4e", 0, 0, 0.3896], ["C", "2a", 0, 0, 0]], "relaxed_in": "r²SCAN+rVV10", "starting_structure": "a calculated one from the Alexandria database"}, "values": {"mean_charges_e": {"Ca": 1.31, "Mn": 0.76, "Si": -1.36, "C": -1.44}, "mean_basin_volumes_Å3": {"Ca": 14.4, "Mn": 11.0, "Si": 29.4, "C": 11.9}}, "ground_state": {"method": "r²SCAN+rVV10", "program": "our DFT code", "energy_above_hull_meV_per_atom": 121, "magnetic_order": "antiferromagnetic", "kind_of_order_is_decided_in_this_method": false}, "notes_on_the_results": {"notes": ["The remaining notes are on the crystal's structure and ground state.", "The crystal's strongest bonds, judged by their lengths, formed layers before its relaxation, and now form a three-dimensional network.", "The magnetic order is undecided, since the lowest states are too close to rank with confidence."]}, "run_times": {"this_property": ["Our DFT code, r²SCAN+rVV10 single point with Bader charges (14 atoms, 392 k-points, spin-polarised): 25 s on 16 vCPUs (AMD EPYC)."]}}